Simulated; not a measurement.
{"formula": "Ba2ZnF8", "space_group": "C2/m", "property": "a calculation that gave no result", "of": {"calculation": "magnetocrystalline anisotropy", "settings": {"functional": "r2SCAN", "self-consistent": false}}, "method": {"name": "magnetocrystalline anisotropy, for the crystal as relaxed in r²SCAN", "program": "dft"}, "notes": ["The remaining notes are on the crystal's structure and ground state.", "Where the moments lie on non-metals, the gap in r²SCAN can be far narrower than a hybrid functional's.", "r²SCAN can choose the wrong magnetic order, or give one to a crystal that really has none."], "structure": {"cell": {"a": 14.852, "b": 4.562, "c": 5.09, "beta": 110.14}, "sites": [["Ba", "4i", 0.3334, 0, 0.3263], ["Zn", "2a", 0, 0, 0], ["F", "4i", 0.0803, 0, 0.3698], ["F", "4i", 0.1126, 0, 0.9168], ["F", "4i", 0.2698, 0, 0.757], ["F", "4i", 0.4979, 0, 0.1854]], "relaxed_in": "r²SCAN", "starting_structure": "a calculated one from the Alexandria database"}, "ground_state": {"method": "r²SCAN", "program": "dft", "energy_above_hull_meV_per_atom": 60, "magnetic_order": "antiferromagnetic"}, "notes_on_the_results": {"notes": ["The anisotropy is not settled, since second variation comes out unstable, and self-consistent runs alone aren't made for an order of so low a symmetry. The finest k-mesh has 60 points, with a smearing of 0.05 eV. An unstable response may be the method's fault, or the calculated collinear order may be no minimum."]}, "run_times": {"this_calculation": ["r²SCAN single point with force-theorem magnetic anisotropy, stopped by an error, 3 runs (22 atoms, 60 k-points, spin-polarised): 44 to 92 s each on 16 vCPUs (AMD EPYC), summing to 3.3 min.", "r²SCAN single point (22 atoms, 60 k-points, spin-polarised): 29 s on 16 vCPUs (AMD EPYC).", "pymatgen, Ewald sums of magnetic dipoles: 2 s on 4 vCPUs (AMD EPYC).", "Together these used 61 vCPU-minutes."]}}